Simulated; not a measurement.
{"formula": "SiTe", "space_group": "Cmc2_1", "property": "band gap under pressure", "method": {"name": "r²SCAN+rVV10, from cells of slightly less and more volume with the shape and atoms relaxed, at 0 K", "program": "dft", "known_error": "In our tests of r²SCAN on nine mostly stiff crystals without moments, the gap's dE/d ln V was on average 1.0 eV from the measured one and its dE/dP 7 meV per GPa, though a soft crystal's error per GPa can be many times that."}, "notes": ["Its molecules, chains or layers are only weakly bound to one another, so the modulus, and any slope per GPa, is rough.", "The slopes leave out spin–orbit coupling, which can change them.", "The remaining notes are on the crystal's structure and ground state.", "Without spin–orbit coupling, a narrow gap in r²SCAN+rVV10 of a compound of Sb, Te, Hg or Tl can be too wide as well as too narrow."], "caution": "Some of these results are doubtful; see the notes after them.", "values": {"gap_slope_with_pressure_meV_per_GPa": null, "gap_slope_with_log_volume_eV": null, "least_direct_gap_slope_with_log_volume_eV": -1.83, "hydrostatic_bulk_modulus_GPa": 23.1}, "structure": {"cell": {"a": 3.839, "b": 14.69, "c": 4.066}, "sites": [["Si", "4a", 0, 0.0414, 0], ["Te", "4a", 0, 0.3496, 0.3936]], "relaxed_in": "r²SCAN+rVV10", "starting_structure": "a calculated one from the Alexandria database"}, "ground_state": {"method": "r²SCAN+rVV10", "program": "dft", "energy_above_hull_meV_per_atom": 58, "band_gap_eV": 0.66, "band_gap_with_spin_orbit_eV": 0.6, "magnetic_order": "none"}, "notes_on_the_results": {"notes": ["With 2% less and more volume (steps of 0.02 in ln V), and the shape and atoms relaxed, the pressure changes by +0.51 and −0.42 GPa, which is a bulk modulus of 23.1 GPa. Each 1% of volume changes a by 0.05%, b by 0.77% and c by 0.17%.", "The r²SCAN+rVV10 gap changes by +27 meV when squeezed and by −19 meV when stretched. Those make no single slope. The squeezed side alone gives a dE/d ln V of −1.36 eV and the stretched side −0.94, and neither counts as a result.", "The least direct gap changes by +40 meV when squeezed and by −33 meV when stretched, so its dE/d ln V is −1.83 eV and its dE/dP is 79.3 meV per GPa.", "The remaining notes are on the crystal's structure and ground state.", "The crystal's relaxation began in space group P2_1 with 4 atoms in the primitive cell, and ended within 0.03 Å of the higher symmetry of space group Cmc2_1."]}, "run_times": {"this_property": ["r²SCAN+rVV10 relaxation in a fixed cell, 6 runs (4 atoms, 336 k-points): from 12 s (1 step) to 32 s (5 steps) on 4 vCPUs (AMD EPYC), summing to 2.3 min.", "r²SCAN+rVV10 single point with band energies, 3 runs (4 atoms, 216 k-points): from 11 s (bands at 45 k-points) to 12 s (bands at 76 k-points) on 4 vCPUs (AMD EPYC), summing to 35 s.", "Together these used 12 vCPU-minutes."]}}